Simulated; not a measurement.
{"formula": "La4IrAsS2", "space_group": "P2/m", "property": "relaxed structure and formation energy", "method": {"name": "r²SCAN+rVV10", "program": "dft"}, "notes": ["A learned potential took the relaxation's first steps, and DFT finished it. No distortion of lower symmetry was looked for, except any that an order of spins or orbitals brings, so the crystal may be unstable against one.", "The values with spin–orbit coupling rest on a further run, with no atom moved. All the others leave it out.", "The hull is built from a list of measured and predicted phases of these elements, in the same method. Most of those were relaxed by a learned potential and then loosely by DFT, which in a few left the potential's cell as it was.", "In our tests the cohesive energies of 22 transition metals missed by 0.4 eV per atom on average, and a compound carries its elements' errors in proportion.", "The states at the Fermi level are averaged over about 0.1 eV.", "A label such as La1 counts that element's sites, in the structure's order.", "Our list of phases has no other structure of this formula, so none was compared."], "values": {"formation_energy_eV_per_atom": -1.829, "energy_above_hull_meV_per_atom": 64, "cohesive_energy_eV_per_atom": 6.05, "band_gap_eV": 0.0, "states_at_fermi_level_per_eV_per_atom": 0.73, "unenhanced_sommerfeld_coefficient_mJ_per_K2_per_mol_of_atoms": 1.71, "density_g_per_cm3": 6.82, "volume_Å3_per_atom": 26.97, "magnetic_order": "none", "formation_energy_with_spin_orbit_eV_per_atom": -1.82, "band_gap_with_spin_orbit_eV": 0.0, "states_at_fermi_level_with_spin_orbit_per_eV_per_atom": 0.7, "dimensions_of_bonding": 3, "is_polar": false, "nearest_neighbours_Å": {"La–Ir": 2.82, "La–S": 2.96, "La–As": 2.99}, "neighbours": {"La1": "1 Ir at 2.82 Å, 3 S (2 at 3.01 and 1 at 3.13 Å) and 2 As at 3.02 Å", "La2": "3 S (1 at 2.96 and 2 at 3.04 Å), 2 Ir at 2.98 Å and 1 As at 2.99 Å [LaS₃As, with angles of 87, 89, 90 and 178°]", "Ir": "6 La (2 at 2.82 and 4 at 2.98 Å) [octahedron]", "As": "6 La (2 at 2.99 and 4 at 3.02 Å)", "S1": "6 La (2 at 2.96 and 4 at 3.01 Å)", "S2": "6 La (4 at 3.04 and 2 at 3.13 Å)"}, "lowest_mixture_of_other_formulas": [{"formula": "La3AsS2", "space_group": "Immm", "share_of_atoms": 0.75, "formation_energy_eV_per_atom": -2.275, "structure_is_from": "Alexandria"}, {"formula": "LaIr", "space_group": "P6_3/mmc", "share_of_atoms": 0.25, "formation_energy_eV_per_atom": -0.748, "structure_is_from": "Alexandria"}], "energy_above_that_mixture_meV_per_atom": 64}, "structure": {"cell": {"a": 7.329, "b": 4.205, "c": 7.368, "beta": 108.13}, "sites": [["La", "2m", 0.2385, 0, 0.7644], ["La", "2n", 0.2463, 0.5, 0.2442], ["Ir", "1a", 0, 0, 0], ["As", "1f", 0, 0.5, 0.5], ["S", "1e", 0.5, 0.5, 0], ["S", "1g", 0.5, 0, 0.5]], "relaxed_in": "r²SCAN+rVV10", "before_relaxation": {"source": "a calculated one from the Alexandria database", "space_group": "P2/m", "cell": {"a": 7.365, "b": 4.213, "c": 7.402, "beta": 108.34}, "sites": [["La", "2m", 0.2423, 0, 0.7613], ["La", "2n", 0.2447, 0.5, 0.2424], ["Ir", "1a", 0, 0, 0], ["As", "1f", 0, 0.5, 0.5], ["S", "1e", 0.5, 0.5, 0], ["S", "1g", 0.5, 0, 0.5]]}}, "notes_on_the_results": {"notes": ["Through its 2 As and 3 S, La1 shares edges with 8 La, and corners with 9 La (La–S/As–La 86 to 180°). Through its 1 As and 3 S, La2 shares edges with 5 La, and corners with 10 La (La–S/As–La 86 to 180°). That count leaves out Ir.", "The formation energy is relative to double hcp La, fcc Ir, grey As and orthorhombic S₈.", "No lower state came from starting with parallel or opposed spins."], "on_the_method": {"known_error": "On compounds with a large volume per atom in our tests, it missed measured formation enthalpies by 0.06 eV per atom and volumes by 1.7% on average. Its competing phases and elements may have used any of our builds. Put on one zero, their energies agreed within 0.13 meV per atom in nine of ten, but about one magnetic run in fifty ended in another state."}}, "run_times": {"relaxation_and_ground_state": ["The learned potential PET-MAD, first guess at the structure, which DFT may not use (8 atoms): 14 s on 4 vCPUs (AMD EPYC).", "r²SCAN+rVV10 single point, 4 runs (8 atoms): from 15 s (144 k-points, light settings) to 40 s (48 k-points, spin-polarised) on 4 vCPUs (AMD EPYC), summing to 87 s.", "r²SCAN+rVV10 single point, 9 runs: from 7 s to 24 s (both of those: 8 atoms, 144 k-points, spin-polarised, light settings) on 16 vCPUs (AMD EPYC), summing to 2.1 min.", "r²SCAN+rVV10 relaxation (8 atoms, 180 k-points, 5 steps): 15 s on 16 vCPUs (AMD EPYC).", "r²SCAN+rVV10 single point with band energies (8 atoms, 240 k-points, bands at 311 k-points): 14 s on 16 vCPUs (AMD EPYC).", "r²SCAN+rVV10 single point with density of states (8 atoms, 96 k-points, 768-point k-mesh for the density of states): 10 s on 16 vCPUs (AMD EPYC).", "r²SCAN+rVV10+SOC single point with density of states (8 atoms, 96 k-points, 768-point k-mesh for the density of states): 36 s on 16 vCPUs (AMD EPYC).", "Together these used 60 vCPU-minutes."]}}